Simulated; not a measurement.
{"formula": "Li5La5Si4N12", "space_group": "P-4b2", "property": "point defect", "of": {"defect": "Tb on La's site", "site": ["La", "8i", 0.1178, 0.8773, 0.2672]}, "method": {"name": "HSE06 supercell at one k-point, with the atoms held where r²SCAN left them after a search in PBEsol, and corrected for its size, with the 4f electrons of Tb held in the core, as many as Tb³⁺ has", "program": "VASP 6.6.1, with our DFT code for the band gap and the permittivities, and pydefect 0.10.1 for the correction", "known_error": "This sort of defect wasn't checked systematically, but donors' levels deeper than 0.1 eV were 0.3 eV from measured ones on average, and anion vacancies' 0.5 eV; any level at which the 4f shell of Tb gains or loses an electron is missing, and so is any charge that needs one."}, "notes": ["An electron that might trap itself beside it wasn't sought.", "The remaining notes are on the crystal's structure and ground state.", "The gap in r²SCAN is typically 20 to 30% too narrow, by our tests."], "caution": "Some of these results are doubtful; see the notes after them.", "values": {"stable_charges": null, "transition_levels": null}, "structure": {"cell": {"a": 11.043, "c": 5.586}, "sites": [["Li", "2c", 0, 0.5, 0], ["Li", "8i", 0.1153, 0.293, 0.1443], ["La", "2d", 0, 0.5, 0.5], ["La", "8i", 0.1178, 0.8773, 0.2672], ["Si", "8i", 0.1105, 0.7323, 0.7628], ["N", "4g", 0.2128, 0.7128, 0], ["N", "4h", 0.1722, 0.6722, 0.5], ["N", "8i", 0.0301, 0.3325, 0.8051], ["N", "8i", 0.1062, 0.8909, 0.734]], "relaxed_in": "r²SCAN", "starting_structure": "a calculated one from the Materials Project"}, "ground_state": {"method": "r²SCAN", "program": "our DFT code", "energy_above_hull_meV_per_atom": 0, "magnetic_order": "none"}, "notes_on_the_results": {"notes": ["Charges from +2 to −2 were calculated, in a supercell of 104 atoms whose images lie 11.2 Å apart. There, at one mean-value k-point, away from Γ, VASP relaxed 17 defect structures with PBEsol, and then, with r²SCAN, the best at each charge that the defect held. A relaxation stops, often at its first step in the second functional, once it is predicted to gain under 4 meV more in the first or 8 meV in the second, and that gain is counted. One that runs out of steps may have up to 50 meV left. The size correction (after Kumagai and Oba) uses a static permittivity of 17.3 to 18.5 by axis. Of two sites it is on the one that is lowest at a charge of 0, by 0.07 eV in PBEsol. Its other charges were started only there, and on another site its levels may differ.", "VASP then ran HSE06 on two of the defect's structures and on the perfect cell, with the atoms held. Those are the states that were stable in r²SCAN or might become so, and the hybrid hasn't tested any other charge. The valence-band top is the perfect cell's highest level, moved by r²SCAN's step from its k-point to the true top, and the gap of 3.5 eV is HSE06's by our DFT code.", "Its levels in HSE06 aren't settled, since the study in r²SCAN, with self-interaction taken out, traps a hole on it, and the hybrid binds it less than that study does, and by under 0.6 eV if at all, on a structure from that study.", "Counting from the valence-band top, the study from r²SCAN's energies, in the same gap, has (+1/0) at 0.34 eV. That study's energy at a charge of +1 isn't plain r²SCAN's, whose self-interaction tends to spread a carrier. The trapped hole's energy is taken from its orbital, as calculated in the same structure without that carrier. Not all of that study's levels are settled.", "These further numbers aren't settled. By HSE06's own states, at +1 and 0, (+1/0) lies 0.20 eV above the valence-band top. The energy of so spread a hole depends on the cell. At its one k-point, the perfect crystal's highest filled level lies 0.03 eV below the valence-band top, and the hole gains up to 0.10 eV by exchange with itself."]}, "run_times": {"this_property": ["Our DFT code, r²SCAN single point (52 atoms, 12 k-points): 20 s on 4 vCPUs (Intel Xeon).", "Our DFT code, HSE06 single point with band energies (52 atoms, 12 k-points, bands at 2 k-points): 3.7 min on 32 vCPUs (Intel Xeon).", "Our DFT code, r²SCAN single point with band energies (52 atoms, 32 k-points, bands at 4 k-points): 20 s on 16 vCPUs (Intel Xeon).", "Our DFT code, r²SCAN DFPT Γ-point phonons, permittivity and Born charges with their ground state (52 atoms, 24 k-points, further k-points of its own for the field's response): 1.8 min on 16 vCPUs (AMD EPYC).", "pydefect, finite-size charge corrections, 22 runs: 2 to 9 s each on 4 vCPUs (AMD EPYC), summing to 90 s.", "Its runs, timed or not, include those on the perfect crystal, and the semilocal search for the defect's structures."]}}